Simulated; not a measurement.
{"fragment": "HBr", "formula": "HBr", "face": "C54-TiSi₂(131)", "about": "Part of a network of reactions for the thermal atomic layer deposition of TiSi2 on itself. The slab was cut from the crystal at rev-vdW-DF2's lattice (a = 4.805, b = 8.267, c = 8.541 Å), and is 7.5 Å thick, with its lowest 50% of atoms held and Si and Ti outermost. In rev-vdW-DF2 its surface energy is 10% above that of the lowest face that was tried, (111), at chemical potentials midway between those of the film's equilibria with its two neighbouring solids. In rev-vdW-DF2's tests of this slab with Cl, CO and an adatom, a finer k-mesh than the energies' moved an energy of adsorption by up to 0.01 eV (0.8%), a wider cell (where the site was the same) by 0.008 eV (0.5%), and more held layers by 0.01 eV (0.7%), where the percentages are of those energies' mean size. By rev-vdW-DF2's static energies this ending would take up more Si even at the film's Si-poor limit, so a lone fragment here binds to a face that would probably be partly covered. The film is taken to be this form of the crystal, though it may grow in another, or be amorphous.", "method": "Plane-wave PAW DFT. rev-vdW-DF2 made the structures and vibrations, from starts that learned potentials proposed, and r²SCAN+rVV10, optB88-vdW and RPBE are single points on those structures. optB88-vdW is close kin to rev-vdW-DF2, so their agreement shows little, and RPBE has no dispersion, so it binds large fragments too weakly. A star marks what is adsorbed. Each fragment is alone in its cell on a clean face, where a film that grows is crowded and rough. Energies are electronic, with no zero-point energy unless they say so. The slab is Ti24Si48, with its lowest 36 atoms held, in a cell of 1.11 nm² by 22.5 Å, with a dipole correction. Its k-mesh is 2×2 shifted for structures and 3×3 shifted for energies, which are extrapolated from a Gaussian smearing of 0.2 eV. Each energy had a search for lower electronic states. rev-vdW-DF2's also tested for a magnet, and the other methods have spin only where it found one. Free molecules and solids were relaxed in rev-vdW-DF2 too, in cells and meshes of their own, and each method has one cutoff for them and the slab. Atoms count as bonded within 1.22 times the sum of their covalent radii plus 0.1 Å, and hollows of different stacking aren't told apart. Wavenumbers are with the slab held still, so by the reduced mass the stretch of a bond to one of its atoms is too low, by up to about half where that atom is much the lighter.", "search": "The learned potential PET-MAD relaxed 32 starts, which were made by docking it at random sites. It then tried 16 changes to the lowest. Another learned potential relaxed 48 more starts. DFT relaxed 5 of the proposed structures. Its state came from none of those searches' starts, but from a second search or a saddle's descent.", "known_errors": ["Against 9 binding energies of H, O and small molecules on Ru, Rh and Ir, derived from measurements, the mean absolute error was 0.33 eV (29% of the mean size) in rev-vdW-DF2, 0.49 (43%) in r²SCAN+rVV10, 0.33 (29%) in optB88-vdW and 0.29 (25%) in RPBE. In rev-vdW-DF2, all of them were too strong. RPBE's error is mostly that of NH₃ and two alkanes, which it binds too weakly or not at all. In rev-vdW-DF2, 7 differences between them of over 0.2 eV (0.61 on average) were 25% off, and 100% had the right sign. So rev-vdW-DF2 missed our pass mark (0.2 eV and 25%, with differences under 50% off and 85% right in sign). Trends between faces are barely tested. No measured case had a halogen, a precursor or a large ligand, or was on Mo or a compound.", "A random 75 early fragments were searched again, about three times as hard and from another seed. In rev-vdW-DF2 that found a state over 0.1 eV lower (3% of a mean formation energy) in 6 of them, by at most 0.8 eV. The larger ones among them had had about 50 to 65 starts on PET-MAD, where later ones have 112."], "first_starts_that_became_something_else_on_PET-MAD": {"Br* + H*": 31}, "adsorption_energy_eV": {"reaction": "HBr(g) → HBr*", "rev-vdW-DF2": -0.68, "r²SCAN+rVV10": -0.73, "optB88-vdW": -0.71, "RPBE": -0.25, "range": "0.48 eV, 81% of their mean size (0.05 eV without RPBE)", "signs": "agree"}, "desorption": {"about": "Whole, by detailed balance with an ideal gas, assuming that every collision sticks with no barrier, on 15 sites a nm². It may react sooner. The adsorbate's atoms vibrate harmonically on a rigid slab, with imaginary modes and those under 50 cm⁻¹ raised to that, which understates the entropy of what is loosely bound.", "°C": [200, 300, 400], "rev-vdW-DF2_zero_point_change_on_adsorbing_eV": 0.03, "free_energy_of_adsorption_at_10_Pa_eV": {"rev-vdW-DF2": [0.35, 0.56, 0.76], "r²SCAN+rVV10": [0.3, 0.51, 0.71], "optB88-vdW": [0.32, 0.53, 0.73], "RPBE": [0.78, 0.99, 1.19]}, "log10_rate_constant_per_s": {"rev-vdW-DF2": [7.7, 8.8, 9.6], "r²SCAN+rVV10": [7.2, 8.4, 9.2], "optB88-vdW": [7.4, 8.6, 9.4], "RPBE": [12.3, 12.6, 12.8], "range": [5.1, 4.2, 3.6], "range_without_RPBE": [0.5, 0.4, 0.4]}}, "in_rev-vdW-DF2": {"bonded": "Br to 1 Ti", "bonds_to_the_slab_Å": {"Br1–Ti(s)": [2.72]}, "own_bonds_Å": {"Br1–H2": 1.45}, "bader_charge_e": -0.0, "bader_charges_e": {"Br1": -0.15, "H2": 0.14}, "work_function_eV": {"clean": 4.38, "with_it": 3.97}, "d_band_centre_of_the_bonded_atoms_when_clean_eV": 0.95, "largest_move_of_a_slab_atom_Å": 0.04, "wavenumbers_cm-1": "11 25 97 178 307 2329", "poses_and_their_eV_above_it_on_the_structures_mesh": [["Br to 1 Ti", 0.0], ["Br to 1 Ti", 0.44]], "structure_Å": "Br1 0.00 0.00 2.68; H2 1.23 -0.71 2.97; Ti(s) 0.12 -0.22 -0.03"}, "doubts": ["Some of these results are doubtful; see the notes after them."], "notes_on_the_results": {"doubts": ["In DFT 3 of its 5 starts didn't stay whole, and the lowest of those became Br* + H*, so this minimum may be a high and short-lived one, whose energy is no guide to how strongly the face binds it."]}, "run_times": ["a search for a fragment's poses with the learned potential PET-MAD (74 atoms): 140 s on 16 vCPUs (AMD EPYC).", "relaxations with a learned potential, and not DFT (74 atoms): 9 s on one shared H100.", "rev-vdW-DF2 relaxation of a slab, 6 runs (72 to 74 atoms): 31 to 502 s each on 16 vCPUs (AMD EPYC, Intel Xeon).", "rev-vdW-DF2 single point on a slab, with a search for lower electronic states, 3 runs (72 to 74 atoms): 17 to 206 s each on 16 vCPUs (AMD EPYC, Intel Xeon).", "r²SCAN+rVV10 single point on a slab, with a search for lower electronic states, 2 runs (72 to 74 atoms): 97 to 164 s each on 16 vCPUs (AMD EPYC, Intel Xeon).", "optB88-vdW single point on a slab, with a search for lower electronic states, 2 runs (72 to 74 atoms): 41 to 61 s each on 16 vCPUs (AMD EPYC, Intel Xeon).", "RPBE single point on a slab, with a search for lower electronic states, 2 runs (72 to 74 atoms): 31 to 38 s each on 16 vCPUs (Intel Xeon).", "rev-vdW-DF2 force constants of an adsorbate by finite differences in the DFT code (74 atoms): 97 s on 16 vCPUs (AMD EPYC)."]}